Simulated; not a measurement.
{"formula": "CaAu2Zn2", "space_group": "I4/mmm", "property": "relaxed structure and formation energy", "method": {"name": "r²SCAN", "program": "dft", "known_error": "On alloys and other crystals with few anions or none in our tests, it missed measured formation enthalpies by 0.05 eV per atom and volumes by 1.5% on average. Its competing phases and elements may have used any of our builds. Put on one zero, their energies agreed within 0.13 meV per atom in nine of ten, but about one magnetic run in fifty ended in another state."}, "notes": ["A learned potential took the relaxation's first steps, and DFT finished it. No distortion of lower symmetry was looked for, except any that an order of spins or orbitals brings, so the crystal may be unstable against one.", "The values with spin–orbit coupling rest on a further run, with no atom moved. All the others leave it out.", "The hull is built from a list of measured and predicted phases of these elements, in the same method. Most of those were relaxed by a learned potential and then loosely by DFT, which in a few left the potential's cell as it was.", "In our tests the cohesive energies of 22 transition metals missed by 0.4 eV per atom on average, and a compound carries its elements' errors in proportion.", "The states at the Fermi level are averaged over about 0.1 eV.", "The formation energy is relative to fcc Ca, fcc Au and hcp Zn."], "values": {"formation_energy_eV_per_atom": -0.486, "energy_above_hull_meV_per_atom": 62, "cohesive_energy_eV_per_atom": 2.86, "band_gap_eV": 0.0, "states_at_fermi_level_per_eV_per_atom": 0.32, "unenhanced_sommerfeld_coefficient_mJ_per_K2_per_mol_of_atoms": 0.76, "density_g_per_cm3": 9.33, "volume_Å3_per_atom": 20.11, "magnetic_order": "none", "formation_energy_with_spin_orbit_eV_per_atom": -0.49, "band_gap_with_spin_orbit_eV": 0.0, "states_at_fermi_level_with_spin_orbit_per_eV_per_atom": 0.33, "dimensions_of_bonding": 3, "is_polar": false, "nearest_neighbours_Å": {"Zn–Zn": 2.43, "Au–Zn": 2.58, "Ca–Au": 3.27}, "neighbours": {"Ca": "8 Au at 3.27 Å and 10 Zn (2 at 3.35 and 8 at 3.54 Å)", "Au": "4 Zn at 2.58 Å and 4 Ca at 3.27 Å", "Zn": "1 Zn at 2.43 Å, 4 Au at 2.58 Å and 5 Ca (1 at 3.35 and 4 at 3.54 Å)"}, "shortest_distances_of_other_pairs_Å": {"Au–Au": 3.32}, "lowest_mixture_of_other_formulas": [{"formula": "CaAu2Zn", "space_group": "Pnma", "share_of_atoms": 0.533, "formation_energy_eV_per_atom": -0.64, "structure_is_from": "OQMD"}, {"formula": "CaAu2Zn4", "space_group": "P4_2/mnm", "share_of_atoms": 0.467, "formation_energy_eV_per_atom": -0.439, "structure_is_from": "Alexandria"}], "energy_above_that_mixture_meV_per_atom": 60}, "structure": {"cell": {"a": 4.695, "c": 9.121}, "sites": [["Ca", "2a", 0, 0, 0], ["Au", "4d", 0, 0.5, 0.25], ["Zn", "4e", 0, 0, 0.3668]], "relaxed_in": "r²SCAN", "before_relaxation": {"source": "a calculated one from the Alexandria database", "space_group": "I4/mmm", "cell": {"a": 4.769, "c": 9.175}, "sites": [["Ca", "2a", 0, 0, 0], ["Au", "4d", 0, 0.5, 0.25], ["Zn", "4e", 0, 0, 0.3665]]}}, "notes_on_the_results": {"notes": ["The crystal lies 62 meV per atom above another structure of this formula, one from OQMD in space group I4/mmm too but with its atoms arranged differently. That structure has a formation energy of −0.547 eV per atom and 19.9 Å³ per atom, and is listed with 5 atoms in its primitive cell. On its own mesh of k-points, that structure's gap is zero in r²SCAN.", "No lower state came from starting with parallel spins."]}, "run_times": {"relaxation_and_ground_state": ["The learned potential PET-MAD, first guess at the structure, which DFT may not use (5 atoms): 7 s on 4 vCPUs (AMD EPYC).", "r²SCAN single point, 5 runs (5 atoms): from 6 s (400 k-points, light settings) to 8 s (400 k-points, spin-polarised, light settings) on 4 vCPUs (Intel Xeon), summing to 38 s.", "r²SCAN relaxation (5 atoms, 400 k-points, 6 steps): 16 s on 4 vCPUs (Intel Xeon).", "r²SCAN single point with band energies (5 atoms, 432 k-points, bands at 199 k-points): 18 s on 4 vCPUs (Intel Xeon).", "r²SCAN single point with density of states (5 atoms, 6×6×6 k-mesh, 12×12×12 k-mesh for the density of states): 11 s on 4 vCPUs (Intel Xeon).", "r²SCAN+SOC single point with density of states (5 atoms, 6×6×6 k-mesh, 12×12×12 k-mesh for the density of states): 12 s on 16 vCPUs (Intel Xeon).", "Together these used 9.2 vCPU-minutes."]}}